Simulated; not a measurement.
{"formula": "SrCa4Se5", "space_group": "C2/m", "property": "effective masses", "method": {"name": "r²SCAN+rVV10 without spin–orbit coupling or phonons, as the bare bands' conductivity masses, averaged over each edge's carriers at 300 K", "program": "The DFT code and BoltzTraP2 26.3.1", "known_error": "In our tests against HSE06 with spin–orbit coupling, r²SCAN's mean masses were 8% off for the electrons of 12 semiconductors and 13% off for the holes of nine, which were mostly too light."}, "notes": ["A carrier's mass is the harmonic mean over directions.", "The distance to the next band is the least at one k-point, among the states within 0.1 eV of the edge.", "Coordinates of k are in the reciprocal axes of the conventional cell.", "The remaining notes are on the crystal's structure and ground state.", "The gap in r²SCAN+rVV10 is typically 20 to 30% too narrow, by our tests."], "structure": {"cell": {"a": 14.016, "b": 4.225, "c": 10.356, "beta": 119.49}, "sites": [["Sr", "2a", 0, 0, 0], ["Ca", "4i", 0.2005, 0, 0.7968], ["Ca", "4i", 0.4012, 0, 0.5994], ["Se", "2c", 0, 0, 0.5], ["Se", "4i", 0.203, 0, 0.3069], ["Se", "4i", 0.3953, 0, 0.1047]], "relaxed_in": "r²SCAN+rVV10", "starting_structure": "a calculated one from the Alexandria database"}, "values": {"electron_mass_mₑ": 0.4, "electron_density_of_states_mass_mₑ": 0.99, "effective_density_of_conduction_states_at_300_K_per_cm3": 2.5e+19, "conduction_bottom_at": "zone-boundary point k = (1, 0, 0)", "distance_to_the_next_conduction_band_eV": 1.12, "hole_mass_mₑ": 0.77, "hole_masses_by_direction_mₑ": {"at 14° from [101]": 0.76, "along b": 0.77, "at 6° from [10−1]": 0.78}, "hole_density_of_states_mass_mₑ": 1.4, "effective_density_of_valence_states_at_300_K_per_cm3": 4.1e+19, "valence_top_at": "Γ", "distance_to_the_next_valence_band_eV": 0.0}, "ground_state": {"method": "r²SCAN+rVV10", "program": "dft", "energy_above_hull_meV_per_atom": 9, "magnetic_order": "none"}, "notes_on_the_results": {"notes": ["Two bands meet at the valence top."]}, "run_times": {"this_property": ["r²SCAN+rVV10 single point with band energies, 6 runs (10 atoms, 36 k-points): from 8 s (bands at 48 k-points) to 13 s (bands at 320 k-points) on 16 vCPUs (AMD EPYC), summing to 70 s.", "BoltzTraP2, band interpolation and Boltzmann transport (10 atoms, 5 bands, 617 irreducible k-points): 27 s on 4 vCPUs (Intel Xeon).", "Together these used 20 vCPU-minutes."]}}